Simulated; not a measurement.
{"formula": "V12MoRu3", "space_group": "P4/mmm", "property": "Mössbauer parameters", "of": {"nucleus": "99Ru"}, "method": {"name": "r²SCAN", "program": "dft", "known_error": "In our tests its isomer shifts missed 11 measured ones by 0.06 mm/s on average, of a range of 1.9."}, "notes": ["The parameters are for atoms at rest. Velocities are for the γ ray of 89.4 keV. The coupling is eQVzz, for the excited level's tabulated quadrupole moment Q of +231 mb (Stone, IAEA, INDC(NDS)-0833, 2021). A site's number counts its element's sites in the structure's order.", "The isomer shift is against Ru metal, from the density at the nucleus by a straight line that is fitted to the measured shifts of 11 sites. Four of those are complex ions, which we calculated in salts of our own choice. We haven't compared this nucleus's calculated couplings with measured ones."], "structure": {"cell": {"a": 4.218, "c": 11.957}, "sites": [["V", "1a", 0, 0, 0], ["V", "1b", 0, 0, 0.5], ["V", "2g", 0, 0, 0.2524], ["V", "4i", 0, 0.5, 0.1266], ["V", "4i", 0, 0.5, 0.3758], ["Mo", "1c", 0.5, 0.5, 0], ["Ru", "1d", 0.5, 0.5, 0.5], ["Ru", "2h", 0.5, 0.5, 0.252]], "relaxed_in": "r²SCAN", "starting_structure": "a guess, made by putting other elements into another crystal's structure, and relaxing or resizing it with learned potentials"}, "values": {"sites": {"Ru1": {"isomer_shift_mm_per_s": 0.25, "quadrupole_coupling_mm_per_s": 0.44, "Vzz_1e21_V_per_m2": 5.71, "asymmetry": 0, "Vzz_axis": "along c"}, "Ru2": {"isomer_shift_mm_per_s": 0.25, "quadrupole_coupling_mm_per_s": 0.24, "Vzz_1e21_V_per_m2": 3.04, "asymmetry": 0, "Vzz_axis": "along c"}}, "mean_isomer_shift_mm_per_s": 0.25}, "ground_state": {"method": "r²SCAN", "program": "dft", "energy_above_hull_meV_per_atom": 13, "magnetic_order": "none"}, "notes_on_the_results": {"notes": ["At Ru2, a coarser mesh of k-points changes the quadrupole coupling by 0.01 mm/s.", "By Löwdin's projections, Ru1's d orbitals hold 7.34 electrons, and dxy + dx²−y² − (dxz + dyz)/2 − dz² is +0.03, with z along the axis of Vzz; Ru2's d orbitals hold 7.34 electrons, and dxy + dx²−y² − (dxz + dyz)/2 − dz² is +0.02, with z along the axis of Vzz. These counts move charge from anions to cations, so they compare only between sites with like neighbours, and to about 0.03 electron. A positive imbalance makes Vzz more positive, but uneven p orbitals, which aren't counted, often outweigh it."]}, "run_times": {"this_property": ["r²SCAN single point with electric field gradients (16 atoms, 864 k-points): 41 s on 16 vCPUs (Intel Xeon).", "r²SCAN single point with electric field gradients (16 atoms, 432 k-points): 77 s on 4 vCPUs (Intel Xeon).", "r²SCAN single point (16 atoms, 968 k-points): 16 s on 16 vCPUs (AMD EPYC).", "Together these used 20 vCPU-minutes."]}}